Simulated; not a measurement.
{"formula": "Ag2CoV2Se6", "space_group": "C2/m", "property": "relaxed structure and formation energy", "method": {"name": "r²SCAN", "program": "dft", "known_error": "On magnetic metals in our tests, it missed measured formation enthalpies by 0.08 eV per atom and volumes by 2% on average. Its competing phases and elements may have used any of our builds. Put on one zero, their energies agreed within 0.13 meV per atom in nine of ten, but about one magnetic run in fifty ended in another state."}, "notes": ["A learned potential took the relaxation's first steps, and DFT finished it. No distortion of lower symmetry was looked for, except any that an order of spins or orbitals brings, so the crystal may be unstable against one.", "The hull is built from a list of measured and predicted phases of these elements, in the same method. Most of those were relaxed by a learned potential and then loosely by DFT, which in a few left the potential's cell as it was.", "In our tests the cohesive energies of 22 transition metals missed by 0.4 eV per atom on average, and a compound carries its elements' errors in proportion.", "A label such as Ag1 counts that element's sites, in the structure's order.", "Our list of phases has no other structure of this formula, so none was compared.", "r²SCAN can give a metal moments that are too large, or that the real one lacks, and can choose the wrong order."], "caution": "Some of these results are doubtful; see the notes after them.", "values": {"formation_energy_eV_per_atom": -0.527, "energy_above_hull_meV_per_atom": 58, "cohesive_energy_eV_per_atom": 3.71, "band_gap_eV": 0.0, "states_at_fermi_level_per_eV_per_atom": 0.04, "unenhanced_sommerfeld_coefficient_mJ_per_K2_per_mol_of_atoms": 0.1, "density_g_per_cm3": 5.77, "volume_Å3_per_atom": 22.25, "magnetic_order": "ferromagnetic", "kind_of_order_is_decided_in_this_method": false, "net_moment_μB_per_formula_unit": 3.01, "dimensions_of_bonding": 3, "is_polar": false, "nearest_neighbours_Å": {"Co–Se": 2.39, "V–Se": 2.42, "Ag–Se": 2.49}, "neighbours": {"Ag1 and Ag2": "2 Se at 2.49 Å (167 to 173° apart) and 1 Ag at 3.04 to 3.11 Å [2 more Se at 3.67 to 3.68 Å]", "Co": "6 Se at 2.39 to 2.49 Å [CoSe₆ octahedron, angles 85 to 97°]", "V": "6 Se at 2.42 to 2.66 Å and 1 V at 2.98 Å [VSe₆ octahedron, angles 77 to 104°]", "Se1 and Se2": "2 V at 2.42 to 2.47 Å and 1 Co at 2.45 to 2.49 Å", "Se3 and Se4": "1 Co at 2.39 to 2.40 Å, 1 Ag at 2.49 Å and 2 V at 2.46 to 2.66 Å"}, "shortest_distances_of_other_pairs_Å": {"Co–V": 3.2}, "lowest_mixture_of_other_formulas": [{"formula": "V5Se8", "space_group": "C2/m", "share_of_atoms": 0.473, "formation_energy_eV_per_atom": -0.98, "structure_is_from": "the Materials Project"}, {"formula": "Ag2Se", "space_group": "P2_12_12_1", "share_of_atoms": 0.273, "formation_energy_eV_per_atom": -0.132, "structure_is_from": "the Materials Project"}, {"formula": "CoSe2", "space_group": "Pnnm", "share_of_atoms": 0.191, "formation_energy_eV_per_atom": -0.335, "structure_is_from": "the Materials Project"}, {"formula": "Co3Se4", "space_group": "Fd-3m", "share_of_atoms": 0.064, "formation_energy_eV_per_atom": -0.339, "structure_is_from": "the Materials Project"}], "energy_above_that_mixture_meV_per_atom": 58}, "structure": {"cell": {"a": 6.135, "b": 10.599, "c": 15.233, "beta": 81.17}, "sites": [["Ag", "4g", 0, 0.1467, 0], ["Ag", "4h", 0, 0.1434, 0.5], ["Co", "4i", 0.0333, 0, 0.248], ["V", "8j", 0.0047, 0.3593, 0.7535], ["Se", "4i", 0.3316, 0, 0.6551], ["Se", "4i", 0.3717, 0, 0.1388], ["Se", "8j", 0.113, 0.1618, 0.8365], ["Se", "8j", 0.1317, 0.1694, 0.3381]], "relaxed_in": "r²SCAN", "before_relaxation": {"source": "a calculated one from the Alexandria database", "space_group": "C2/m", "cell": {"a": 6.152, "b": 10.636, "c": 7.779, "beta": 101.73}, "sites": [["Ag", "4g", 0, 0.1467, 0], ["Co", "2c", 0, 0, 0.5], ["V", "4h", 0, 0.3619, 0.5], ["Se", "4i", 0.3668, 0, 0.7058], ["Se", "8j", 0.1098, 0.167, 0.3285]]}}, "notes_on_the_results": {"notes": ["The states at the Fermi level are averaged over about 0.1 eV. Its bands overlap so little that this average may be what gives it most of them, so they and the Sommerfeld coefficient are only rough.", "The crystal's relaxation began in space group C2/m with 11 atoms in the primitive cell, and didn't keep that symmetry.", "Through its 6 Se, Co shares edges with 6 V. Through its 6 Se, V shares edges with 3 Co and 3 V. That count leaves out Ag.", "The formation energy is relative to fcc Ag, ferromagnetic fcc Co (lower in r²SCAN than its usual form), bcc V and trigonal Se.", "The magnetic order is undecided, since an order that lay near or below parallel spins in rougher runs has no final run on this structure.", "Any gap is under 0.05 eV, as the valence and conduction bands touch or nearly do. They are at most 0.01 eV apart.", "Its bands, in r²SCAN, touch or overlap only slightly, and that functional can close a real gap."]}, "run_times": {"relaxation_and_ground_state": ["The learned potential PET-OMat, first guess at the structure, which DFT may not use (11 atoms): 18 s on 4 vCPUs (AMD EPYC).", "r²SCAN single point, 2 runs (11 atoms): 25 s (45 k-points, spin-polarised) and 46 s (192 k-points, light settings) on 4 vCPUs (Intel Xeon).", "r²SCAN single point, 33 runs (spin-polarised): from 15 s (11 atoms, 180 k-points, light settings) to 5.2 min (44 atoms, 96 k-points) on 16 vCPUs, summing to 50 min.", "r²SCAN relaxation, 5 runs (spin-polarised): from 44 s (11 atoms, 180 k-points, 2 steps) to 16 min (44 atoms, 108 k-points, 14 steps) on 16 vCPUs, summing to 26 min.", "r²SCAN single point, 3 runs (spin-polarised, light settings): from 2.0 min (22 atoms, 120 k-points) to 6.2 min (44 atoms, 60 k-points) on 16 vCPUs (Intel Xeon), summing to 12 min.", "r²SCAN single point with band energies, 3 runs (22 atoms, 192 k-points, spin-polarised): from 42 s (bands at 30 k-points) to 3.7 min (bands at 165 k-points) on 16 vCPUs, summing to 7.5 min.", "Together these used 26 vCPU-hours."]}}